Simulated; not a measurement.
{"formula": "LaV2O6(IO3)", "space_group": "Pbcm", "property": "point defect", "of": {"defect": "F on O's site", "site": ["O", "4d", 0.4773, 0.9953, 0.25]}, "method": {"name": "HSE06 supercell at one k-point, with the atoms held where r²SCAN left them after a search in PBEsol, and corrected for its size", "program": "VASP 6.6.1, with our DFT code for the band gap and the permittivities, and pydefect 0.10.1 for the correction"}, "notes": ["VASP then ran HSE06 on three of the defect's structures and on the perfect cell, with the atoms held. Those are the states that were stable in r²SCAN or might become so, and the hybrid hasn't tested any other charge. The valence-band top is the perfect cell's highest level, moved by r²SCAN's step from its k-point to the true top, and the gap of 4.0 eV is HSE06's by our DFT code. These values leave out spin–orbit coupling, which hardly changes the ground state's gap.", "Only the nearest neighbours are listed, so longer bonds may be left out.", "The remaining notes are on the crystal's structure and ground state.", "In our tests on thirteen oxides of pentavalent V, the gap in r²SCAN was from 13% narrower than the measured one to 30% wider, and more often wider."], "caution": "Some of these results are doubtful; see the notes after them.", "structure": {"cell": {"a": 7.105, "b": 14.63, "c": 7.285}, "sites": [["La", "4d", 0.1521, 0.0485, 0.25], ["V", "4c", 0.4726, 0.25, 0], ["V", "4d", 0.1789, 0.7711, 0.25], ["I", "4d", 0.2961, 0.4421, 0.25], ["O", "4c", 0.7442, 0.25, 0], ["O", "4d", 0.0095, 0.6951, 0.25], ["O", "4d", 0.0833, 0.8735, 0.25], ["O", "4d", 0.4619, 0.7768, 0.25], ["O", "4d", 0.4773, 0.9953, 0.25], ["O", "8e", 0.1761, 0.5082, 0.0718], ["O", "8e", 0.3404, 0.1591, 0.0416]], "relaxed_in": "r²SCAN", "starting_structure": "a measured one from the Crystallography Open Database"}, "values": {"host_band_gap_eV": 3.95, "stable_charges": [1, 0, -1], "transition_levels": [{"charges": "+1/0", "above_valence_band_eV": 3.03, "below_conduction_band_eV": 0.93}, {"charges": "0/-1", "above_valence_band_eV": 3.03, "below_conduction_band_eV": 0.92}]}, "ground_state": {"method": "r²SCAN", "program": "our DFT code", "energy_above_hull_meV_per_atom": 0, "magnetic_order": "none"}, "notes_on_the_results": {"notes": ["Charges from +1 to −3 were calculated, in a supercell of 104 atoms whose images lie 10.2 Å apart. There, at one mean-value k-point, away from Γ, VASP relaxed 21 defect structures with PBEsol, and then, with r²SCAN, the best at each charge that the defect held. A relaxation stops, often at its first step in the second functional, once it is predicted to gain under 4 meV more in the first or 8 meV in the second, and that gain is counted. One that runs out of steps may have up to 50 meV left. The size correction (after Kumagai and Oba) uses a static permittivity of 12 to 22 by axis. Of three sites it is on the one that is lowest at a charge of +1, by 0.28 and 0.42 eV in PBEsol. Its other charges were started only there, and on another site its levels may differ. Of the seven sites that O has, only three were calculated.", "As the Fermi level rises through the gap, the defect's charge goes from +1 to 0, then −1. (+1/0) lies 3.03 eV above the valence-band top and 0.93 eV below the conduction-band bottom. (0/−1) lies 3.03 eV above the valence-band top and 0.92 eV below the conduction-band bottom.", "Counting from the valence-band top, the study from r²SCAN's energies, in the same gap, has (+1/0) at 3.00 eV; (0/−1) at 3.09 eV.", "At a charge of +1, it has 1 I at 1.98 Å and 1 La at 2.68 Å, where O had 1 I at 1.79 Å and 1 La at 2.44 Å. At a charge of 0, with one unpaired electron and 54% of the atoms' spin on one I, it has 1 La at 2.25 Å and 1 I at 2.36 Å, where O had 1 I at 1.79 Å and 1 La at 2.44 Å, and lies 0.3 Å off the site. At a charge of −1, it has 1 La at 2.13 Å, where O had 1 I at 1.79 Å and 1 La at 2.44 Å (of which 1 I is now 2.73 Å away), and lies 0.6 Å off the site.", "The charge 0 is stable by only 0.01 eV, which is within this method's error, so it may not be stable at all. In such a compound of V, HSE06's gap may be too wide as well as too narrow, and the levels' depths err with it."], "on_the_method": {"known_error": "Twenty donors' levels were 0.13 eV from measured ones on average, but the eight deeper than 0.1 eV were 0.3 off and the worst 1.2."}}, "run_times": {"this_property": ["Our DFT code, r²SCAN single point (52 atoms, 18 k-points): 28 s on 4 vCPUs (AMD EPYC).", "Our DFT code, HSE06 single point with band energies (52 atoms, 18 k-points, bands at 1 k-point): 7.7 min on 32 vCPUs (AMD EPYC).", "Our DFT code, r²SCAN single point with band energies (52 atoms, 24 k-points, bands at 4 k-points): 16 s on 16 vCPUs (AMD EPYC).", "Our DFT code, r²SCAN DFPT Γ-point phonons, permittivity and Born charges with their ground state (52 atoms, 24 k-points, further k-points of its own for the field's response): 6.4 min on 16 vCPUs (AMD EPYC).", "pydefect, finite-size charge corrections, 23 runs: 2 to 4 s each on 4 vCPUs, summing to 60 s.", "Its runs, timed or not, include those on the perfect crystal, and the semilocal search for the defect's structures."]}}